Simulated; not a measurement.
{"formula": "Ag2AlAsS4", "space_group": "P1", "property": "relaxed structure and formation energy", "method": {"name": "r²SCAN", "program": "dft", "known_error": "On compounds other than oxides and halides in our tests, it missed measured formation enthalpies by 0.06 eV per atom and volumes by 1.6% on average. Its competing phases and elements may have used any of our builds. Put on one zero, their energies agreed within 0.13 meV per atom in nine of ten, but about one magnetic run in fifty ended in another state."}, "notes": ["DFT took every step of the relaxation. No distortion of lower symmetry was looked for, except any that an order of spins or orbitals brings, so the crystal may be unstable against one.", "The hull is built from a list of measured and predicted phases of these elements, in the same method. Most of those were relaxed by a learned potential and then loosely by DFT, which in a few left the potential's cell as it was.", "In our tests the cohesive energies of 22 transition metals missed by 0.4 eV per atom on average, and a compound carries its elements' errors in proportion.", "A label such as Ag1 counts that element's sites, in the structure's order.", "Our list of phases has no other structure of this formula, so none was compared.", "r²SCAN puts Cu's and Ag's filled d levels too high, so such a compound's gap is typically 0.6 to 1.1 eV too narrow, and can close."], "caution": "Some of these results are doubtful; see the notes after them.", "structure": {"cell": {"a": 5.193, "b": 6.283, "c": 6.364, "alpha": 71.73, "beta": 67.52, "gamma": 88.49}, "sites": [["Ag", "1a", 0, 0, 0], ["Ag", "1a", 0.1957, 0.6367, 0.5636], ["Al", "1a", 0.4594, 0.4961, 0.0044], ["As", "1a", 0.6971, 0.2619, 0.4622], ["S", "1a", 0.1368, 0.186, 0.2536], ["S", "1a", 0.3862, 0.8097, 0.7777], ["S", "1a", 0.6532, 0.6141, 0.2235], ["S", "1a", 0.8047, 0.3361, 0.7593]], "relaxed_in": "r²SCAN", "before_relaxation": {"source": "a calculated one from the Alexandria database", "space_group": "P1", "cell": {"a": 5.317, "b": 6.27, "c": 6.425, "alpha": 71.48, "beta": 67.44, "gamma": 88.82}, "sites": [["Ag", "1a", 0, 0, 0], ["Ag", "1a", 0.2074, 0.6173, 0.5674], ["Al", "1a", 0.4586, 0.4947, 0.003], ["As", "1a", 0.7019, 0.2529, 0.4607], ["S", "1a", 0.1388, 0.1812, 0.2536], ["S", "1a", 0.378, 0.8089, 0.7776], ["S", "1a", 0.6516, 0.6112, 0.2206], ["S", "1a", 0.8005, 0.334, 0.7601]]}}, "values": {"formation_energy_eV_per_atom": -0.441, "energy_above_hull_meV_per_atom": 104, "cohesive_energy_eV_per_atom": 3.44, "band_gap_eV": 1.77, "gap_is_direct": false, "least_direct_gap_eV": 2.12, "density_g_per_cm3": 4.09, "volume_Å3_per_atom": 22.65, "magnetic_order": "none", "dimensions_of_bonding": 3, "is_polar": true, "nearest_neighbours_Å": {"Al–S": 2.17, "As–S": 2.29, "Ag–S": 2.46}, "neighbours": {"Ag1": "4 S at 2.49 to 2.69 Å [AgS₄ tetrahedron, angles 92 to 120°]", "Ag2": "3 S (2 at 2.46 and 1 at 2.57 Å) [AgS₃, with angles of 100, 122 and 125°]", "Al": "4 S at 2.17 to 2.33 Å [AlS₄ tetrahedron, angles 101 to 127°]", "As": "3 S (1 at 2.29, 1 at 2.32 and 1 at 2.34 Å) [AsS₃ trigonal pyramid]", "S1": "1 As at 2.29 Å, 1 Al at 2.31 Å and 1 Ag at 2.56 Å", "S2": "1 Al at 2.17 Å and 2 Ag at 2.46 and 2.49 Å", "S3 and S4": "1 Al at 2.30 to 2.33 Å, 1 As at 2.32 to 2.34 Å and 2 Ag at 2.46 to 2.69 Å"}, "shortest_distances_of_other_pairs_Å": {"Ag–Al": 3.44, "Ag–Ag": 3.96}, "lowest_mixture_of_other_formulas": [{"formula": "AgAlS2", "space_group": "I-42d", "share_of_atoms": 0.5, "formation_energy_eV_per_atom": -0.913, "structure_is_from": "the Materials Project"}, {"formula": "AgAsS2", "space_group": "R-3", "share_of_atoms": 0.5, "formation_energy_eV_per_atom": -0.177, "structure_is_from": "the Materials Project"}], "energy_above_that_mixture_meV_per_atom": 104}, "notes_on_the_results": {"notes": ["Through its 4 S, Ag1 shares corners with 3 Ag (Ag–S–Ag 103 to 114°), 4 Al and 3 As. Through its 3 S, Ag2 shares corners with 3 Ag (Ag–S–Ag 103 to 114°), 3 Al and 2 As. Through its 4 S, Al shares corners with 7 Ag and 3 As. Through its 3 S, As shares corners with 5 Ag and 3 Al.", "Started from a learned potential's guess instead, DFT relaxes the crystal into another form, which isn't clearly lower.", "The formation energy is relative to fcc Ag, fcc Al, black As (not its usual form) and orthorhombic S₈.", "No moments survive from a start with parallel spins.", "The band gap is indirect, from a point near k = (0.36, 0.22, 0.27) to the zone-boundary point k = (0, 0, 0.5). The least direct gap lies at a point near k = (0.01, −0.04, 0.15). Here k is in the reciprocal axes of the conventional cell."]}, "run_times": {"relaxation_and_ground_state": ["The learned potential PET-MAD, first guess at the structure, which DFT may not use (8 atoms): 18 s on 4 vCPUs (AMD EPYC).", "r²SCAN single point, 2 runs (8 atoms, 60 k-points, spin-polarised): 14 to 15 s each on 4 vCPUs (AMD EPYC).", "r²SCAN single point, 2 runs (8 atoms, 240 k-points): 8 to 11 s each on 16 vCPUs (AMD EPYC).", "r²SCAN relaxation, 2 runs (8 atoms, 60 k-points): 13 s (7 steps) and 19 s (14 steps) on 16 vCPUs (AMD EPYC).", "r²SCAN relaxation (8 atoms, 36 k-points, 8 steps): 18 s on 4 vCPUs (AMD EPYC).", "r²SCAN single point with band energies (8 atoms, 60 k-points, bands at 203 k-points): 14 s on 16 vCPUs (AMD EPYC).", "r²SCAN single point with band energies, 2 runs (8 atoms, 60 k-points): 14 s (bands at 30 k-points) and 18 s (bands at 82 k-points) on 4 vCPUs (AMD EPYC).", "Together these used 24 vCPU-minutes."]}}